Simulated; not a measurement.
{"formula": "KNiAl2(PO4)3·2H2O", "space_group": "C2/c", "property": "a calculation that gave no result", "of": {"calculation": "Bader's analysis"}, "method": {"name": "Bader's analysis, for the crystal as relaxed in r²SCAN+U (U = 2.4 eV on Ni)", "program": "dft"}, "notes": ["The remaining notes are on the crystal's structure and ground state.", "In our tests on oxides of divalent Mn or Ni, the gap in r²SCAN with a U was mostly too narrow, by up to 1.8 eV.", "r²SCAN+U can choose the wrong magnetic order, or give one to a crystal that really has none."], "caution": "The crystal's structure or ground state is in some doubt; see the notes after the results.", "structure": {"cell": {"a": 13.067, "b": 10.074, "c": 8.709, "beta": 107.88}, "sites": [["K", "4e", 0, 0.1361, 0.25], ["Ni", "4e", 0, 0.7777, 0.25], ["Al", "8f", 0.1712, 0.4234, 0.5724], ["H", "8f", 0.1461, 0.2773, 0.0471], ["H", "8f", 0.1498, 0.127, 0.9985], ["P", "4e", 0, 0.5027, 0.25], ["P", "8f", 0.2086, 0.1247, 0.6751], ["O", "8f", 0.0621, 0.4121, 0.3876], ["O", "8f", 0.0727, 0.3996, 0.6946], ["O", "8f", 0.0963, 0.0957, 0.6822], ["O", "8f", 0.1026, 0.2038, 0.9878], ["O", "8f", 0.2052, 0.4171, 0.1655], ["O", "8f", 0.2257, 0.0462, 0.5332], ["O", "8f", 0.2323, 0.2723, 0.6574]], "relaxed_in": "r²SCAN+U (U = 2.4 eV on Ni)", "starting_structure": "a calculated one from the Materials Project"}, "ground_state": {"method": "r²SCAN+U", "program": "dft", "energy_above_hull_meV_per_atom": 0, "magnetic_order": "ferromagnetic", "kind_of_order_is_decided_in_this_method": false}, "notes_on_the_results": {"notes": ["The DFT code has no result, since this run didn't finish.", "The remaining notes are on the crystal's structure and ground state.", "The magnetic order is undecided, since the lowest states are too close to rank with confidence."]}, "run_times": {"this_calculation": ["r²SCAN+U single point with Bader charges, stopped by an error, 3 runs (50 atoms, 84 k-points, spin-polarised): 5.0 to 10 min each on 16 vCPUs (AMD EPYC), summing to 21 min."]}}